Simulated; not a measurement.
{"formula": "Sc2Pd4GaAl", "space_group": "P4/mmm", "property": "optical response and colour of a metal", "method": {"name": "r²SCAN", "program": "dft", "known_error": "In our tests on 21 metals, its reflectance near 633 nm missed the measured one by 4 percentage points in the median, but by 19 to 28 in copper, TiN and AuAl₂, and in an earlier test by 38 in VN."}, "notes": ["The spectrum is that of independent particles, without local fields or spin–orbit coupling. The free electrons' damping isn't calculated, but taken as 0.1 eV. The transitions between bands are smeared by 0.1 eV, and their lifetimes, which would smooth peaks and dips, are left out.", "A reflectance is a flat surface's at normal incidence, and the colour is that of its mirror reflection in daylight. They and ε are means over polarisations. The film is free-standing and has that mean ε, and the sunlight is AM1.5G. The sphere is far smaller than the wavelength, and a value for a range is a mean over photon energy. The dip is the lowest clear local minimum from 390 to 750 nm, and its place is only rough.", "The lowest plasmon is taken as the first energy at which ε₁ rises through zero with an ε₂ under 2, or under 5 if that zero is sharp. The strongest peak of energy loss can lie far higher. Over 8 eV ε₁ often grazes zero, so the plasmon can be many eV wide, and another zero could have counted. Its energy hasn't been tested against measurement."], "structure": {"cell": {"a": 4.48, "c": 6.349}, "sites": [["Sc", "1a", 0, 0, 0], ["Sc", "1d", 0.5, 0.5, 0.5], ["Pd", "4i", 0, 0.5, 0.2466], ["Ga", "1b", 0, 0, 0.5], ["Al", "1c", 0.5, 0.5, 0]], "relaxed_in": "r²SCAN", "starting_structure": "a calculated one from the Open Quantum Materials Database"}, "values": {"unscreened_plasma_energy_of_free_electrons_eV": 5.79, "polarisation_of_plasmon_and_onset": "none, as they are those of the mean ε", "lowest_plasmon_eV": 12.89, "interband_onset_eV": null, "reflectance_percent": {"450 nm": 33, "550 nm": 32, "633 nm": 58, "650 nm": 63}, "permittivity_at_633_nm": {"ε1": -5.3, "ε2": 6.3}, "dip_in_reflectance": {"wavelength_nm": 530, "reflectance_percent": 28}, "interband_ε2": {"0.5 eV": 37, "0.75 eV": 22, "1 eV": 22, "1.25 eV": 29, "1.5 eV": 14, "2 eV": 5.8, "3 eV": 7.6, "5 eV": 9.3}, "plasmonic_quality_−ε1/ε2_at_633_nm": 0.84, "colour_CIELAB": {"L*": 69, "a*": 19, "b*": 8, "C*": 20}, "sunlight_absorbed_by_an_opaque_piece_percent": 39, "daylight_through_a_10_nm_film_percent": 55, "width_of_hyperbolic_range_eV": 0.0, "absorption_of_a_small_sphere_in_water_um2_per_um3": {"400 to 700 nm": 26, "700 to 1350 nm": 5.1}, "mean_interband_ε2_from_800_to_2500_nm": 23}, "ground_state": {"method": "r²SCAN", "program": "dft", "energy_above_hull_meV_per_atom": 1, "magnetic_order": "none"}, "notes_on_the_results": {"notes": ["The mean ε₁ first rises through zero at 2.26 eV, but with an ε₂ of 5.1 that is too damped to count as a plasmon. The lowest zero that is sharp, or has little loss, is the plasmon at 12.89 eV.", "Up to 8 eV, the mean ε₂ of the transitions between bands has local peaks of 13 at 4.0 eV and 12 at 5.3 eV. It is already over 1 at 0.3 eV, the lowest energy that is looked at, so no onset is given. A clear window, in which it stays under 1 just above the plasmon, is looked for only where the plasmon lies under 5 eV.", "Between 0.5 and 5 eV, a small sphere of it in water absorbs with its most prominent peak at 2.16 eV, where its cross-section for each volume is 41 μm² per μm³ and ε is −2.2 + 5.3i. The sphere's plasmon needs ε₁ near −3.5 and a small ε₂."]}, "run_times": {"this_property": ["r²SCAN single point with independent-particle optics (8 atoms, 490 k-points, 69 empty bands): 20 min on 4 vCPUs (AMD EPYC)."]}}